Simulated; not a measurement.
{"formula": "Ba8Bi4O17", "space_group": "I4mm", "property": "effective masses", "method": {"name": "r²SCAN without spin–orbit coupling or phonons, as the bare bands' conductivity masses, averaged over each edge's carriers at 300 K", "program": "The DFT code and BoltzTraP2 26.3.1", "known_error": "In our tests against HSE06 with spin–orbit coupling, r²SCAN's mean masses were 8% off for the electrons of 12 semiconductors and 13% off for the holes of nine, which were mostly too light."}, "notes": ["A carrier's mass is the harmonic mean over directions.", "The distance to the next band is the least at one k-point, among the states within 0.1 eV of the edge.", "Spin–orbit coupling on its heavy atoms can change the masses markedly.", "Values are capped at 50 mₑ. A heavier mass is only rough, and the interpolation's noise can make it far too light.", "Coordinates of k are in the reciprocal axes of the conventional cell.", "The remaining notes are on the crystal's structure and ground state.", "The gap in r²SCAN is typically 20 to 30% too narrow, by our tests."], "structure": {"cell": {"a": 6.312, "c": 26.973}, "sites": [["Ba", "2a", 0, 0, 0], ["Ba", "2a", 0, 0, 0.3457], ["Ba", "4b", 0, 0.5, 0.0839], ["Ba", "4b", 0, 0.5, 0.2405], ["Ba", "4b", 0, 0.5, 0.4287], ["Bi", "2a", 0, 0, 0.1732], ["Bi", "2a", 0, 0, 0.5128], ["Bi", "2a", 0, 0, 0.6718], ["Bi", "2a", 0, 0, 0.8487], ["O", "2a", 0, 0, 0.0978], ["O", "2a", 0, 0, 0.2511], ["O", "2a", 0, 0, 0.4376], ["O", "2a", 0, 0, 0.5955], ["O", "2a", 0, 0, 0.7727], ["O", "8c", 0.2204, 0.2204, 0.8728], ["O", "8c", 0.2323, 0.2323, 0.5187], ["O", "8c", 0.2417, 0.2417, 0.1789]], "relaxed_in": "r²SCAN", "starting_structure": "a calculated one from the Materials Project"}, "values": {"electron_mass_mₑ": 0.61, "electron_masses_by_direction_mₑ": {"in the ab plane": 0.41, "along c": "over 50"}, "electron_density_of_states_mass_mₑ": 1.9, "effective_density_of_conduction_states_at_300_K_per_cm3": 6.6e+19, "conduction_bottom_at": "zone-boundary point k = (0.5, 0, 0.5)", "distance_to_the_next_conduction_band_eV": 0.52, "hole_mass_mₑ": 0.75, "hole_masses_by_direction_mₑ": {"in the ab plane": 0.5, "along c": "over 50"}, "hole_density_of_states_mass_mₑ": 1.3, "effective_density_of_valence_states_at_300_K_per_cm3": 3.9e+19, "valence_top_at": "zone-boundary point k = (0.5, 0.5, 0.5)", "distance_to_the_next_valence_band_eV": 0.95}, "ground_state": {"method": "r²SCAN", "program": "dft", "energy_above_hull_meV_per_atom": 45, "magnetic_order": "none"}, "notes_on_the_results": {"notes": ["Electrons, whose edge lies at the zone-boundary point k = (0.5, 0, 0.5): 0.41 mₑ in the ab plane and 1200 along c, with a harmonic mean of 0.61. Their density-of-states mass, with all bands and valleys, is 1.90 mₑ. At the edge's own wavevector, the next band lies 0.64 eV higher. Among the states within 0.1 eV of the edge, that vertical distance falls to about 0.52 eV.", "Holes, whose edge lies at the zone-boundary point k = (0.5, 0.5, 0.5): 0.50 mₑ in the ab plane and 43000 along c, with a harmonic mean of 0.75. Their density-of-states mass, with all bands and valleys, is 1.34 mₑ. At the edge's own wavevector, the next band lies 1.06 eV lower. Among the states within 0.1 eV of the edge, that vertical distance falls to about 0.95 eV.", "The remaining notes are on the crystal's structure and ground state.", "Another structure of this formula, one from the Materials Project in space group Cm, lies 35 meV per atom below the crystal."]}, "run_times": {"this_property": ["r²SCAN single point with band energies, 6 runs (29 atoms, 25 k-points): from 14 s (bands at 18 k-points) to 1.9 min (bands at 320 k-points) on 16 vCPUs (AMD EPYC), summing to 7.6 min.", "r²SCAN single point with band energies (29 atoms, 25 k-points, bands at 2 k-points): 21 s on 4 vCPUs (AMD EPYC).", "BoltzTraP2, band interpolation and Boltzmann transport (29 atoms, 2 bands, 448 irreducible k-points): 8 s on 4 vCPUs (Intel Xeon).", "Together these used 2.1 vCPU-hours."]}}